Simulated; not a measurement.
{"formula": "Cs4GaBr7", "space_group": "C2", "property": "relaxed structure and formation energy", "method": {"name": "r²SCAN+rVV10", "program": "dft"}, "notes": ["The hull is built from a list of measured and predicted phases of these elements, in the same method. Most of those were relaxed by a learned potential and then loosely by DFT, which in a few left the potential's cell as it was.", "A label such as Cs1 counts that element's sites, in the structure's order.", "The formation energy is relative to bcc Cs, α-Ga and solid Br₂.", "Our list of phases has no other structure of this formula, so none was compared.", "The gap of a halide in r²SCAN+rVV10 is typically 25 to 35% too narrow, by our tests."], "values": {"formation_energy_eV_per_atom": -1.654, "energy_above_hull_meV_per_atom": 84, "cohesive_energy_eV_per_atom": 3.03, "band_gap_eV": 2.96, "gap_is_direct": false, "least_direct_gap_eV": 2.97, "density_g_per_cm3": 3.96, "volume_Å3_per_atom": 40.57, "magnetic_order": "none", "dimensions_of_bonding": 3, "is_polar": true, "nearest_neighbours_Å": {"Ga–Br": 2.33, "Cs–Br": 3.44}, "neighbours": {"Cs1": "8 Br at 3.54 to 4.24 Å [1 more Br at 4.55 Å]", "Cs2": "7 Br at 3.44 to 3.91 Å", "Ga": "5 Br (3 at 2.33 and 2 at 2.78 Å)", "Br1": "1 Ga at 2.33 Å and 2 Cs at 3.60 Å", "Br2": "1 Ga at 2.78 Å and 5 Cs at 3.58 to 3.85 Å", "Br3": "5 Cs at 3.44 to 3.61 Å", "Br4": "1 Ga at 2.33 Å and 4 Cs at 3.73 to 4.24 Å"}, "lowest_mixture_of_other_formulas": [{"formula": "CsBr", "space_group": "Pm-3m", "share_of_atoms": 0.5, "formation_energy_eV_per_atom": -2.06, "structure_is_from": "the Materials Project"}, {"formula": "CsGaBr4", "space_group": "P2_1/c", "share_of_atoms": 0.5, "formation_energy_eV_per_atom": -1.416, "structure_is_by_analogy": true}], "energy_above_that_mixture_meV_per_atom": 84}, "structure": {"cell": {"a": 15.051, "b": 7.145, "c": 10.45, "beta": 119.95}, "sites": [["Cs", "4c", 0.1328, 0.0078, 0.8249], ["Cs", "4c", 0.148, 0.5, 0.5171], ["Ga", "2a", 0, 0.4866, 0], ["Br", "2a", 0, 0.8128, 0], ["Br", "4c", 0.0966, 0.5018, 0.8324], ["Br", "4c", 0.122, 0.9979, 0.4782], ["Br", "4c", 0.1345, 0.3057, 0.1766]], "relaxed_in": "r²SCAN+rVV10", "before_relaxation": {"source": "a guess, made by putting other elements into a known structure and scaling its cell", "space_group": "C2", "cell": {"a": 15.613, "b": 7.279, "c": 10.84, "beta": 116.09}, "sites": [["Cs", "4c", 0.1115, 0, 0.7976], ["Cs", "4c", 0.1501, 0.4943, 0.4965], ["Ga", "2a", 0, 0.488, 0], ["Br", "2a", 0, 0.8351, 0], ["Br", "4c", 0.0764, 0.494, 0.8099], ["Br", "4c", 0.1232, 0.993, 0.4822], ["Br", "4c", 0.1458, 0.3123, 0.1645]]}}, "notes_on_the_results": {"notes": ["DFT reaches this structure both by itself and after a learned potential has taken the relaxation's first steps. No distortion of lower symmetry was looked for, except any that an order of spins or orbitals brings, so the crystal may be unstable against one.", "No moments survive from a start with parallel spins.", "The band gap is indirect, from the zone-boundary point k = (1, 0, 0) to Γ. The least direct gap lies at Γ. Here k is in the reciprocal axes of the conventional cell."], "on_the_method": {"known_error": "On compounds with a large volume per atom in our tests, it missed measured formation enthalpies by 0.06 eV per atom and volumes by 1.7% on average. Its competing phases and elements may have used any of our builds. Put on one zero, their energies agreed within 0.13 meV per atom in nine of ten, but about one magnetic run in fifty ended in another state."}}, "run_times": {"relaxation_and_ground_state": ["The learned potential PET-MAD, first guess at the structure, which DFT may not use (12 atoms): 8 s on 4 vCPUs (AMD EPYC).", "r²SCAN+rVV10 single point, 2 runs (12 atoms, 24 k-points, spin-polarised): 27 to 30 s each on 4 vCPUs (Intel Xeon).", "r²SCAN+rVV10 relaxation, 4 runs (12 atoms): from 4 s (16 k-points, 2 steps) to 14 s (24 k-points, 6 steps) on 16 vCPUs, summing to 30 s.", "r²SCAN+rVV10 single point with band energies (12 atoms, 24 k-points, bands at 64 k-points): 19 s on 16 vCPUs (Intel Xeon).", "r²SCAN+rVV10 single point with band energies (12 atoms, 24 k-points, bands at 11 k-points): 18 s on 4 vCPUs (Intel Xeon).", "Together these used 19 vCPU-minutes."]}}